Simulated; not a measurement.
{"material": "amorphous SiO₂/largely crystalline HfO₂ with an oxide layer of 75% Sm and 25% P", "family": "dipole layers between amorphous silica and largely crystalline hafnia", "design": {"dopant": "Sm", "codopant": "P", "share": 25}, "added_cations_1e14_per_cm2": {"P": 1.81, "Sm": 5.44}, "method": "Learned potentials made this structure. NEP89 quenched the two films, and PET-MAD relaxed them, and then, with every mass set to 25 u, melted the middle of the stack at 5000 K, held it at 3200 K for 4.5 ps, cooled it to 1400 K in 9 ps and then to 100 K, and relaxed it. r²SCAN in our DFT code at 500 eV (PAW, Γ point, dipole correction) then relaxed it for up to 12 steps, towards 0.12 eV/Å. Atoms tagged 0 stayed where the potentials put them, and those tagged 2 moved as one body. The undoped stacks' and crystalline oxides' values were calculated beforehand in our DFT code, with the same PAW files. A threshold shift is the vacuum step of a blank, which is the same stack with a layer of HfO₂, less this stack's. The learned potential is poor for open 4f shells, so it melted Y in place of Sm, and only the DFT relaxation tells the two apart. There Sm is trivalent, with its 4f electrons held in the core, so their levels are left out of the gap. In trials with P alone, no chain of bonds joined the silica to the hafnia in 3 of 16 cells. The shift of such a cell is that of two separate faces with the oxide between them, and not of a bonded gate stack.", "check_against_measurements": "This method missed its check: for six elements, differences between mean shifts were 0.32 V off, where 0.25 was allowed and predicting no change gives 0.44. That supports a large change's direction, and not its size. The other quantities are unchecked. No measured shift was compared for P. No measured shift was compared for Sm.", "limits": "There is no silicon channel, gate metal or fixed charge, and the layer was put at the interface by hand. The potentials have no explicit long-range electrostatics. PET-MAD's energies favour large dipoles more than r²SCAN's do, so it probably exaggerates differences between layers. The slab's free faces can set its gap. The melt's height is fixed by an assumed volume for each oxide, which the added thickness mostly repeats.", "note": "This is one small glass. Its step scatters from glass to glass by 0.6 to 1.2 V, depending on the layer, so only the mean of many is a prediction. A state's shares are as our DFT code divides it among the atoms, and another division would give other shares.", "caution": "Some of these results are doubtful; see the notes after them.", "zero_of_the_shifts": "The blank only adds HfO₂ to HfO₂, which should shift nothing, yet its vacuum step lies 0.26 ± 0.05 V from that of the stack with no layer, for an unknown cause. So the zero of these shifts is unsure by about that much, and those from the blank were mostly more negative than the measured ones.", "threshold_shift_of_all_cells_V": {"mean": -0.531, "standard_error": 0.08, "cells": 126, "mean_from_the_stack_with_no_layer": -0.278}, "r2SCAN": {"vacuum_step_hafnia_less_silica_eV": -0.855, "slab_gap_eV": 4.223, "highest_filled_state_shares": {"Si": 0.01, "O": 0.94, "Hf": 0.0, "Sm": 0.04, "P": 0.0}, "lowest_empty_state_shares": {"Si": 0.0, "O": 0.41, "Hf": 0.56, "Sm": 0.02, "P": 0.0}, "threshold_shift_V": -0.549, "largest_force_left_eV_per_angstrom": 0.114, "dopants": {"P": {"effective_coordination_number": 3.93, "oxygen_bond_angstrom": 1.542, "share_of_its_oxygens_on_Si": 0.0, "share_of_its_oxygens_on_Hf": 0.75}, "Sm": {"effective_coordination_number": 5.07, "oxygen_bond_angstrom": 2.308, "share_of_its_oxygens_on_Si": 0.46, "share_of_its_oxygens_on_Hf": 0.57}}, "Si_O_Si_bridges": 43, "oxygens_on_one_Si": 10, "O_O_bonds": 0}, "structure_from_the_learned_potentials": {"cell_angstrom": [10.5, 10.5, 29.0], "elements": "Si O Si O O Si Si O Si O O O O Si O Si O O O O Si O Si O O Si Si Si O O O O Si O O Si O O O Si O O O Si O Si O O O O O O O Si Si O O O O O O O Si Si Si O Si O O Si O O O Hf O O O Hf Hf O Hf O O O O O O O O O O Hf O O O Hf O O O Hf O O O O O Hf O O O Hf O Hf O Hf Hf O Hf O O O O O Hf Hf O Hf Hf O O O Hf O Hf Hf O O Hf O O O Hf O Hf Hf O O Sm Sm O Sm O P O O O P O O O O O O Sm Sm O Sm", "tags": "0000110001101111111110100001111010101101010011010100110011100000000011001221112122121221222111111121221122212212212212111222111122122112212221111111111111111111111111", "positions_angstrom": [[4.75, 7.036, 8.393], [2.42, 5.132, 5.647], [0.911, 1.338, 5.912], [9.968, 1.146, 5.143], [8.085, 0.577, 11.894], [7.225, 5.554, 9.058], [4.015, 5.354, 6.025], [6.361, 6.863, 8.603], [9.177, 10.267, 5.576], [10.33, 8.169, 9.744], [4.915, 0.98, 11.636], [8.077, 5.046, 7.746], [1.952, 3.754, 12.564], [3.922, 0.481, 10.387], [6.393, 4.252, 9.601], [10.042, 8.437, 11.323], [2.525, 5.092, 10.255], [6.098, 7.597, 11.969], [4.383, 0.901, 8.921], [2.276, 8.523, 9.24], [1.443, 4.73, 9.11], [4.184, 5.686, 7.634], [3.326, 8.219, 10.456], [8.884, 2.545, 7.858], [4.571, 6.675, 5.237], [6.017, 2.934, 6.0], [1.333, 4.062, 6.241], [6.978, 3.0, 10.457], [2.751, 8.042, 11.904], [7.851, 6.202, 13.178], [2.426, 0.739, 10.787], [9.097, 10.41, 7.216], [9.961, 3.562, 11.223], [2.568, 8.235, 5.256], [5.209, 10.125, 13.965], [8.727, 3.839, 6.885], [10.484, 9.972, 11.744], [6.761, 1.541, 9.677], [7.56, 3.459, 5.796], [7.582, 6.919, 11.776], [10.188, 4.301, 6.248], [8.54, 3.173, 10.594], [1.618, 2.688, 5.406], [0.97, 7.788, 8.609], [0.973, 6.175, 8.585], [9.522, 0.72, 11.25], [4.386, 8.223, 7.333], [10.389, 2.025, 11.815], [6.209, 0.022, 7.252], [9.623, 0.721, 9.635], [0.701, 8.116, 7.074], [10.209, 9.089, 5.056], [0.326, 3.867, 9.891], [3.098, 4.46, 11.611], [6.171, 10.5, 5.622], [0.667, 1.459, 7.512], [7.968, 6.082, 10.419], [6.375, 3.024, 11.991], [4.194, 7.008, 9.881], [5.818, 1.536, 5.161], [7.659, 10.104, 5.046], [1.819, 3.884, 7.762], [4.148, 8.184, 5.71], [5.887, 1.155, 8.362], [1.2, 8.951, 5.77], [4.926, 4.071, 5.608], [9.696, 1.158, 8.102], [5.078, 9.391, 5.121], [9.917, 4.599, 12.375], [4.864, 2.524, 12.246], [1.77, 10.483, 5.782], [5.759, 2.565, 7.571], [6.706, 7.624, 20.277], [4.281, 2.394, 23.529], [0.28, 9.398, 21.941], [7.313, 2.201, 18.43], [1.533, 2.117, 18.056], [0.636, 9.604, 19.75], [6.947, 7.644, 22.427], [1.403, 9.24, 17.991], [4.283, 5.893, 23.528], [3.138, 0.645, 23.951], [4.131, 7.568, 19.79], [5.58, 7.642, 23.899], [1.422, 7.74, 20.326], [0.283, 5.896, 21.941], [5.531, 9.397, 21.943], [3.319, 3.168, 16.23], [0.328, 4.144, 23.896], [8.057, 2.394, 22.138], [8.059, 5.894, 22.136], [5.596, 6.009, 19.781], [6.491, 9.237, 18.206], [0.489, 8.43, 15.145], [0.171, 7.497, 12.472], [5.266, 9.244, 19.81], [1.185, 6.233, 17.909], [6.822, 0.468, 20.244], [8.387, 4.144, 23.949], [2.249, 6.05, 19.563], [5.528, 2.395, 21.942], [3.139, 7.645, 23.95], [3.798, 0.124, 16.051], [6.319, 5.695, 17.886], [0.278, 2.393, 21.938], [9.532, 2.393, 23.526], [3.136, 4.145, 23.954], [9.708, 0.583, 19.454], [5.578, 4.143, 23.898], [9.535, 9.393, 23.529], [1.679, 0.625, 20.349], [9.532, 5.893, 23.526], [0.331, 0.645, 23.898], [4.839, 4.406, 17.053], [1.696, 4.144, 22.425], [2.809, 9.395, 22.139], [3.304, 1.538, 17.532], [5.531, 5.894, 21.941], [3.945, 5.262, 12.72], [9.436, 6.36, 16.378], [1.698, 4.2, 20.268], [8.389, 0.646, 23.953], [4.283, 9.394, 23.528], [6.946, 0.644, 22.428], [4.381, 0.503, 19.159], [8.025, 0.053, 18.449], [0.284, 7.911, 16.999], [9.776, 3.616, 18.995], [2.806, 2.395, 22.14], [2.81, 5.893, 22.139], [5.757, 2.221, 19.825], [5.579, 0.646, 23.9], [1.695, 0.644, 22.424], [2.736, 4.364, 14.503], [3.906, 5.319, 18.688], [8.058, 9.395, 22.145], [1.698, 7.644, 22.425], [4.513, 2.871, 18.45], [8.389, 7.642, 23.953], [0.33, 7.646, 23.897], [6.945, 4.144, 22.425], [6.346, 4.124, 20.295], [1.825, 8.086, 13.686], [0.52, 2.449, 19.773], [9.186, 8.831, 17.934], [2.614, 10.267, 13.869], [9.997, 5.848, 14.025], [1.945, 1.529, 12.654], [4.442, 9.429, 10.519], [5.409, 6.727, 13.983], [8.411, 8.356, 11.545], [3.905, 9.891, 14.711], [1.861, 6.233, 14.207], [0.844, 4.142, 15.161], [6.191, 2.969, 16.316], [7.505, 2.402, 16.849], [8.632, 3.299, 16.436], [4.329, 5.394, 15.414], [3.692, 8.338, 14.781], [3.981, 2.511, 13.583], [7.83, 0.907, 16.56], [6.605, 7.692, 15.323], [7.463, 7.408, 17.106], [10.404, 4.404, 17.123], [3.98, 3.198, 11.051], [6.401, 9.793, 12.128]]}, "structure_after_r2SCAN": {"cell_angstrom": [10.5, 10.5, 29.0], "elements": "Si O Si O O Si Si O Si O O O O Si O Si O O O O Si O Si O O Si Si Si O O O O Si O O Si O O O Si O O O Si O Si O O O O O O O Si Si O O O O O O O Si Si Si O Si O O Si O O O Hf O O O Hf Hf O Hf O O O O O O O O O O Hf O O O Hf O O O Hf O O O O O Hf O O O Hf O Hf O Hf Hf O Hf O O O O O Hf Hf O Hf Hf O O O Hf O Hf Hf O O Hf O O O Hf O Hf Hf O O Sm Sm O Sm O P O O O P O O O O O O Sm Sm O Sm", "tags": "0000110001101111111110100001111010101101010011010100110011100000000011001221112122121221222111111121221122212212212212111222111122122112212221111111111111111111111111", "positions_angstrom": [[4.75, 7.036, 8.393], [2.42, 5.132, 5.647], [0.911, 1.338, 5.912], [9.968, 1.146, 5.143], [8.126, 0.541, 11.876], [7.232, 5.55, 9.042], [4.015, 5.354, 6.025], [6.361, 6.863, 8.603], [9.177, 10.267, 5.576], [10.366, 8.154, 9.783], [4.948, 0.898, 11.625], [8.077, 5.046, 7.746], [2.032, 3.582, 12.454], [3.925, 0.443, 10.393], [6.402, 4.265, 9.627], [10.121, 8.382, 11.378], [2.555, 5.019, 10.226], [6.165, 7.436, 11.893], [4.392, 0.88, 8.931], [2.286, 8.523, 9.21], [1.45, 4.717, 9.1], [4.184, 5.686, 7.634], [3.316, 8.186, 10.434], [8.884, 2.545, 7.858], [4.571, 6.675, 5.237], [6.017, 2.934, 6.0], [1.333, 4.062, 6.241], [6.994, 2.99, 10.449], [2.747, 7.974, 11.876], [7.888, 5.99, 13.07], [2.441, 0.684, 10.844], [9.097, 10.41, 7.216], [10.002, 3.511, 11.153], [2.568, 8.235, 5.256], [5.31, 9.918, 14.014], [8.727, 3.839, 6.885], [10.518, 9.942, 11.768], [6.776, 1.538, 9.662], [7.56, 3.459, 5.796], [7.659, 6.808, 11.717], [10.188, 4.301, 6.248], [8.551, 3.17, 10.569], [1.618, 2.688, 5.406], [0.97, 7.788, 8.609], [0.987, 6.175, 8.6], [9.548, 0.669, 11.223], [4.386, 8.223, 7.333], [10.393, 1.984, 11.756], [6.209, 0.022, 7.252], [9.643, 0.672, 9.616], [0.701, 8.116, 7.074], [10.209, 9.089, 5.056], [0.328, 3.808, 9.804], [3.158, 4.331, 11.536], [6.171, 10.5, 5.622], [0.667, 1.459, 7.512], [8.08, 6.07, 10.328], [6.416, 2.967, 11.993], [4.175, 6.97, 9.868], [5.818, 1.536, 5.161], [7.659, 10.104, 5.046], [1.819, 3.884, 7.762], [4.148, 8.184, 5.71], [5.887, 1.155, 8.362], [1.2, 8.951, 5.77], [4.926, 4.071, 5.608], [9.696, 1.158, 8.102], [5.078, 9.391, 5.121], [10.052, 4.582, 12.262], [4.905, 2.442, 12.194], [1.77, 10.483, 5.782], [5.759, 2.565, 7.571], [6.846, 7.104, 20.124], [4.392, 1.89, 23.421], [0.391, 8.894, 21.833], [7.416, 1.723, 18.312], [1.54, 1.77, 17.947], [0.701, 9.103, 19.648], [7.058, 7.14, 22.318], [1.658, 8.848, 17.947], [4.394, 5.389, 23.42], [3.248, 0.141, 23.843], [4.268, 7.073, 19.701], [5.691, 7.139, 23.791], [1.53, 7.25, 20.211], [0.394, 5.392, 21.833], [5.642, 8.893, 21.834], [3.381, 2.75, 16.201], [0.439, 3.64, 23.788], [8.168, 1.89, 22.03], [8.17, 5.39, 22.028], [5.728, 5.47, 19.696], [6.68, 8.825, 18.141], [0.604, 8.091, 15.176], [0.258, 7.442, 12.516], [5.396, 8.757, 19.705], [1.495, 5.78, 17.803], [6.967, -0.01, 20.15], [8.498, 3.64, 23.841], [2.438, 5.574, 19.52], [5.639, 1.891, 21.834], [3.25, 7.141, 23.842], [3.936, -0.252, 16.121], [6.474, 5.091, 17.836], [0.388, 1.889, 21.83], [9.643, 1.889, 23.417], [3.247, 3.641, 23.846], [9.807, 0.186, 19.432], [5.689, 3.639, 23.79], [9.646, 8.889, 23.421], [1.763, 0.143, 20.234], [9.643, 5.389, 23.418], [0.442, 0.141, 23.79], [4.973, 3.906, 16.962], [1.807, 3.64, 22.317], [2.92, 8.891, 22.031], [3.341, 1.12, 17.538], [5.642, 5.39, 21.833], [4.01, 5.109, 12.659], [9.703, 5.933, 16.453], [1.816, 3.719, 20.159], [8.5, 0.142, 23.845], [4.394, 8.891, 23.42], [7.057, 0.14, 22.319], [4.501, 0.024, 19.128], [8.176, -0.355, 18.382], [0.554, 7.468, 17.016], [9.802, 3.136, 18.968], [2.917, 1.891, 22.032], [2.921, 5.389, 22.031], [5.88, 1.72, 19.732], [5.69, 0.142, 23.792], [1.806, 0.14, 22.316], [2.86, 4.099, 14.425], [4.068, 4.803, 18.628], [8.169, 8.891, 22.037], [1.808, 7.14, 22.316], [4.64, 2.38, 18.368], [8.5, 7.138, 23.844], [0.441, 7.142, 23.789], [7.056, 3.64, 22.316], [6.487, 3.608, 20.214], [1.954, 7.826, 13.716], [0.544, 1.953, 19.714], [9.511, 8.391, 18.104], [2.717, 9.988, 13.957], [10.036, 5.672, 14.085], [1.851, 1.336, 12.806], [4.437, 9.381, 10.487], [5.634, 6.426, 13.999], [8.498, 8.254, 11.614], [4.026, 9.598, 14.745], [1.974, 5.971, 14.233], [0.982, 3.673, 14.952], [6.343, 2.483, 16.192], [7.67, 1.957, 16.74], [8.78, 2.886, 16.353], [4.476, 5.002, 15.391], [3.862, 8.043, 14.768], [4.047, 2.398, 13.545], [8.07, 0.474, 16.464], [6.941, 7.254, 15.431], [7.73, 6.871, 17.3], [10.727, 3.841, 17.097], [4.088, 3.117, 10.956], [6.448, 9.676, 12.084]]}, "notes_on_the_results": {"known_limit": "Where our DFT code holds a lanthanide's 4f shell in the core, it uses pslibrary's PAW files with an added f projector. That projector was set by agreement with VASP, so a repeat in VASP isn't wholly independent. "}, "run_times": ["melt and quench of 2 cells with the learned potential PET-MAD, 64 runs (166 atoms): 2,978 to 6,451 s each on 4 vCPUs (AMD EPYC, Intel Xeon).", "r²SCAN relaxation in our DFT code, 128 runs (166 atoms): 169 to 1,270 s each on 16 vCPUs (AMD EPYC, Intel Xeon).", "HSE06 single point in our DFT code, 3 runs (166 atoms): 434 to 578 s each on 16 vCPUs (AMD EPYC)."]}